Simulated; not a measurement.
{"formula": "MnIrSn", "space_group": "F-43m", "property": "a structure, formation energy and energy above competing phases from up to four learned potentials", "method": {"name": "a look by learned potentials, starting from the crystal as relaxed in r²SCAN", "program": "UPET 0.3.1; MACE 0.3.16; ASE 3.30", "run_in": "the learned potential PET-OMATPES", "as_run": ["Learned potentials relaxed the crystal again, with its symmetry kept, so the structure and all values here come from their relaxations and not from DFT's. They give no moments and no gap. This is PET-OMATPES's structure."], "in_general": "Up to four learned potentials, and not DFT, relax the crystal, its elements and its likeliest competing phases: PET-MAD 1.6 and PET-OMATPES, which learned r²SCAN, and PET-OMat and MACE-MPA-0, which learned PBE. The first that suits it gives the values. None has dispersion or tells magnetic orders apart. For nine in ten dense, nonmagnetic crystals, volume was within 1% of r²SCAN's, and energy above competing phases within 25 meV per atom. ASE relaxes each structure, and our own scripts compare their energies. A gas is taken as a solid, with a fixed correction to r²SCAN's gas in the potentials that learned that functional.", "caveats": ["In our tests against r²SCAN, PET-OMATPES's formation energies were typically 0.05 eV too low for each Mn (with a scatter of 0.07)."]}, "notes": ["potential | learned from | space group | volume (Å³ per atom) | formation energy (eV per atom) | height above the lowest mixture (meV per atom) | height above the formula's lowest other listed structure (meV per atom)", "In our tests against r²SCAN, PET-OMATPES's formation energies were typically 0.05 eV too low for each Mn (with a scatter of 0.07).", "Fixed settings of the potentials' relaxations of a crystal and its competing phases, unless a run says otherwise: BFGS moves the atoms and the cell together, in steps of up to 0.15 Å, until the forces are under 0.003 eV/Å or ten energies in a row lie within 0.04 meV per atom. It stops after 300 steps, or fewer in a cell of over 20 atoms, and has then settled only if its energy moved by under 2 meV per atom in the last fifth of those steps."], "values": {"volume_in_a_learned_potential_at_its_own_relaxed_structure_in_Å³_per_atom": 19.46, "formation_energy_in_a_learned_potential_at_its_own_relaxed_structures_in_eV_per_atom": -0.336, "energy_above_competing_phases_in_a_learned_potential_at_its_own_relaxed_structures_in_meV_per_atom": 13}, "structure": {"cell": {"a": 6.136}, "sites": [["Mn", "4a", 0, 0, 0], ["Ir", "4c", 0.25, 0.25, 0.25], ["Sn", "4b", 0.5, 0.5, 0.5]], "relaxed_in": "r²SCAN", "starting_structure": "a calculated one from the Open Quantum Materials Database"}, "notes_on_the_results": {"notes": ["Learned potentials relaxed the crystal again, with its symmetry kept, so the structure and all values here come from their relaxations and not from DFT's. They give no moments and no gap. This is PET-OMATPES's structure.", "Relaxed MnIrSn: space group F-43m, 3 atoms in the primitive cell, 19.46 Å³ per atom, 10.41 g/cm³", "{\"group\": \"F-43m\", \"cell\": {\"a\": 6.158}, \"sites\": [[\"Mn\", \"4a\", 0, 0, 0], [\"Ir\", \"4c\", 0.25, 0.25, 0.25], [\"Sn\", \"4b\", 0.5, 0.5, 0.5]]}", "Neighbours: Mn has 4 Ir at 2.67 Å and 6 Sn at 3.08 Å. Ir has 4 Mn at 2.67 Å and 4 Sn at 2.67 Å. Sn has 4 Ir at 2.67 Å and 6 Mn at 3.08 Å.", "PET-OMATPES | r²SCAN | F-43m | 19.46 | −0.336 | 13 | −14", "PET-OMat | PBE | F-43m | 19.34 | −0.075 | 143 | 18", "MACE-MPA-0 | PBE | F-43m | 19.48 | −0.087 | 130 | −12", "Each potential's energies are on its own scale. It relaxed the elements too, and the listed phases that were likeliest to compete: 7 compounds of other formulas and one other structure of this formula. In PET-OMATPES the energy above these competing phases is 13 meV per atom, which is the height above the mixture.", "PET-MAD is left out, since it learned from calculations without spin. Given the above, the following numbers count as no result, and can be far off. PET-MAD gave a volume of 17.83 Å³ per atom, a formation energy of 0.260 eV per atom, a height of 441 meV per atom above the lowest mixture and a height of 19 meV per atom above the formula's lowest other listed structure.", "In PET-OMATPES, PET-OMat and MACE-MPA-0, the lowest mixture is 50% IrSn₂ (from the Materials Project, space group Fm-3m) and 50% Mn₂Ir (from our own calculations, space group Cmmm), by atoms. In PET-MAD, it is 50% IrSn₂ (from the Materials Project, space group Fm-3m), 33% MnIr (structure by analogy, space group Cmmm, relaxed from Pmmm) and 17% elemental Mn (space group I-43m), by atoms. In each potential, the formula's lowest other listed structure is MnIrSn (structure by analogy, space group Pnma).", "Relaxing the crystal took 2 steps in PET-OMATPES (from PET-OMat's result), 2 steps in PET-OMat and 2 steps in MACE-MPA-0."]}, "run_times": {"this_calculation": ["The learned potentials MACE-MPA-0, PET-MAD, PET-OMat and PET-OMATPES, relaxation in each, 13 runs: from 18 s (2 atoms) to 45 s (12 atoms) on 4 vCPUs, summing to 5.6 min."]}}